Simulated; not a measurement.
{"formula": "Be2PH", "space_group": "Pm", "property": "relaxed structure and formation energy", "method": {"name": "r²SCAN", "program": "dft", "known_error": "On compounds other than oxides and halides in our tests, it missed measured formation enthalpies by 0.06 eV per atom and volumes by 1.6% on average. Its competing phases and elements may have used any of our builds. Put on one zero, their energies agreed within 0.13 meV per atom in nine of ten, but about one magnetic run in fifty ended in another state."}, "notes": ["A learned potential took the relaxation's first steps, and DFT finished it. No distortion of lower symmetry was looked for, except any that an order of spins or orbitals brings, so the crystal may be unstable against one.", "The hull is built from a list of measured and predicted phases of these elements, in the same method. Most of those were relaxed by a learned potential and then loosely by DFT, which in a few left the potential's cell as it was.", "The formation energy leaves out zero-point energy, which matters with so much hydrogen.", "A label such as Be1 counts that element's sites, in the structure's order.", "The formation energy is relative to hcp Be, black P (measured enthalpies usually start from red P or else from white P, which lies higher) and H₂ molecules.", "Our list of phases has no other structure of this formula, so none was compared.", "The gap in r²SCAN is typically 20 to 30% too narrow, by our tests."], "structure": {"cell": {"a": 4.626, "b": 3.516, "c": 5.8, "beta": 110.17}, "sites": [["Be", "1a", 0, 0, 0], ["Be", "1a", 0.4352, 0, 0.7766], ["Be", "1b", 0.0713, 0.5, 0.3125], ["Be", "1b", 0.6108, 0.5, 0.3109], ["P", "1a", 0.3729, 0, 0.386], ["P", "1b", 0.6948, 0.5, 0.9682], ["H", "1a", 0.1427, 0, 0.8172], ["H", "1b", 0.9172, 0.5, 0.4914]], "relaxed_in": "r²SCAN", "before_relaxation": {"source": "a calculated one from the Open Quantum Materials Database", "space_group": "Pm", "cell": {"a": 4.605, "b": 3.507, "c": 5.794, "beta": 110.29}, "sites": [["Be", "1a", 0, 0, 0], ["Be", "1a", 0.4347, 0, 0.7743], ["Be", "1b", 0.0714, 0.5, 0.3076], ["Be", "1b", 0.6093, 0.5, 0.3071], ["P", "1a", 0.375, 0, 0.3848], ["P", "1b", 0.6913, 0.5, 0.9645], ["H", "1a", 0.1381, 0, 0.8123], ["H", "1b", 0.9187, 0.5, 0.49]]}}, "values": {"formation_energy_eV_per_atom": -0.23, "energy_above_hull_meV_per_atom": 11, "cohesive_energy_eV_per_atom": 3.56, "band_gap_eV": 2.65, "gap_is_direct": false, "least_direct_gap_eV": 2.67, "density_g_per_cm3": 1.88, "volume_Å3_per_atom": 11.07, "magnetic_order": "none", "dimensions_of_bonding": 3, "is_polar": true, "nearest_neighbours_Å": {"Be–H": 1.43, "Be–P": 2.15}, "neighbours": {"Be1 and Be2": "1 H at 1.43 to 1.45 Å and 3 P at 2.18 to 2.31 Å [BeHP₃ tetrahedron, angles 105 to 112°]", "Be3 and Be4": "1 H at 1.44 to 1.45 Å, 1 Be at 2.13 Å and 3 P at 2.15 to 2.20 Å [BeHP₃ tetrahedron, angles 103 to 116°]", "P1 and P2": "6 Be at 2.15 to 2.31 Å", "H1": "2 Be at 1.43 and 1.45 Å (145° apart)", "H2": "2 Be at 1.44 and 1.45 Å (95° apart)"}, "lowest_mixture_of_other_formulas": [{"formula": "Be3P2", "space_group": "P4_2/nmc", "share_of_atoms": 0.625, "formation_energy_eV_per_atom": -0.331, "structure_is_by_analogy": true}, {"formula": "BeH2", "space_group": "Ibam", "share_of_atoms": 0.375, "formation_energy_eV_per_atom": -0.09, "structure_is_from": "the Materials Project"}], "energy_above_that_mixture_meV_per_atom": 11}, "notes_on_the_results": {"notes": ["Through its 3 P and 1 H, each Be shares edges with 1 to 4 Be, and corners with 8 to 14 Be (Be–H/P–Be 93 to 159°).", "The relaxed crystal is itself among the listed phases, one from OQMD.", "No moments survive from a start with parallel spins.", "The band gap is indirect, from a point near k = (0, 0.04, 0) to Γ. At their nearest, the two edges' k-points lie 0.07 Å⁻¹ apart. The least direct gap lies at Γ. Here k is in the reciprocal axes of the conventional cell."]}, "run_times": {"relaxation_and_ground_state": ["The learned potential PET-MAD, first guess at the structure, which DFT may not use (8 atoms): 12 s on 4 vCPUs (Intel Xeon).", "r²SCAN single point, 2 runs (8 atoms): 5 s (420 k-points) and 12 s (100 k-points, spin-polarised) on 4 vCPUs.", "r²SCAN relaxation (8 atoms, 100 k-points, 7 steps): 13 s on 4 vCPUs (Intel Xeon).", "r²SCAN single point with band energies, 3 runs (8 atoms, 100 k-points): from 5 s (bands at 29 k-points) to 9 s (bands at 198 k-points) on 4 vCPUs (Intel Xeon), summing to 21 s.", "Together these used 4.2 vCPU-minutes."]}}